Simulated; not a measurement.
{"formula": "BaCuTaSe4", "space_group": "P2_1/m", "property": "refractive index and optical absorption", "method": {"name": "r²SCAN+rVV10 by independent particles, moved to HSE06's gap, without excitons, local fields, phonons or spin–orbit coupling", "program": "dft", "known_error": "In our tests on 54 crystals with direct gaps over 1.2 eV, it missed the refractive index measured below the gap by 3% on average, while Abbe numbers were about a quarter too high, and absorption near the edge was often only half the measured."}, "notes": ["The onsets share the error of HSE06's gap. In our tests on nine compounds of Cu with an early transition metal, HSE06 was usually too wide, by 0.3 eV on average, and in two such oxides of Ag it was within 0.25.", "Coordinates of k are in the reciprocal axes of the conventional cell.", "The remaining notes are on the crystal's structure and ground state.", "r²SCAN+rVV10 puts Cu's and Ag's filled d levels too high, so such a compound's gap is typically 0.6 to 1.1 eV too narrow, and can close."], "caution": "Some of these results are doubtful; see the notes after them.", "structure": {"cell": {"a": 5.617, "b": 7.402, "c": 9.653, "beta": 106.68}, "sites": [["Ba", "2e", 0.1692, 0.25, 0.3516], ["Cu", "2e", 0.1388, 0.25, 0.7855], ["Ta", "2e", 0.6388, 0.25, 0.7871], ["Se", "2e", 0.7805, 0.25, 0.5696], ["Se", "2e", 0.9886, 0.25, 0.9936], ["Se", "4f", 0.3945, 0.5147, 0.7861]], "relaxed_in": "r²SCAN+rVV10", "starting_structure": "a calculated one from the Alexandria database"}, "values": {"refractive_index_at_long_wavelengths": 2.63, "electronic_permittivity": 6.9, "refractive_index_at_589_nm": 2.99, "refractive_index_at_589_nm_by_polarisation": {"at 8° from c": 2.88, "along b": 2.94, "nearly perpendicular to the bc plane": 3.13}, "birefringence_at_long_wavelengths": 0.181, "birefringence_at_589_nm": 0.252, "abbe_number": null, "onset_of_direct_absorption_at_1_per_μm_eV": 2.26, "onset_above_band_gap_eV": 0.52, "onset_of_direct_absorption_at_10_per_μm_eV": 2.76, "direct_absorption_at_589_nm_per_μm": 0.15, "efficiency_of_an_ideal_solar_cell_0.5_μm_thick_by_direct_absorption_percent": 14.1}, "ground_state": {"method": "r²SCAN+rVV10", "program": "dft", "energy_above_hull_meV_per_atom": 77, "magnetic_order": "none"}, "notes_on_the_results": {"notes": ["Every transition is moved up by 0.51 eV, which makes the least direct gap 1.89 eV, as in HSE06. The band gap in HSE06 is 1.74 eV, and without phonons nothing is absorbed between the two.", "The transition across r²SCAN+rVV10's least direct gap, at the zone-boundary point k = (0.5, 0, −0.5), is weak: its Kane energy 2|p|²/m is 0.03 eV, as a mean over polarisations. The first transition at that point whose mean Kane energy is 1 eV or more lies 1.45 eV higher.", "Direct absorption that is under 1 per μm, but can still matter in a thick piece, begins at the least direct gap of 1.89 eV.", "Some polarisation reaches 1 per μm at 2.22 eV, and at 2.34 eV all of them do, a spread of 0.12 eV. The first polarisation lies at 49° from a and the last along b, 90° apart.", "Up to 9 eV, the mean ε₂, smoothed by 0.1 eV, has peaks of 8.6 at 3.7 eV and 7.3 at 5.4 eV.", "Light of 589 nm lies above the direct gap, so the index there is the real part of a complex one, which we haven't tested and which can change fast with the wavelength. The mean index rises by 0.3158 from 656 to 486 nm, for an Abbe number of 6.3, which doesn't count, since the crystal absorbs at or near those wavelengths.", "Sunlight (AM1.5G) offers 21.4 mA/cm² above the band gap of 1.74 eV, of which a film 500 nm thick on a mirror, with no reflection at its front, absorbs 10.8 by direct transitions. With only the radiative loss of a perfect absorber with that gap, a film's efficiency would be 14.1%."]}, "run_times": {"this_property": ["HSE06 single point with band energies (14 atoms, 40 k-points, bands at 5 k-points): 31 s on 32 vCPUs (AMD EPYC).", "r²SCAN+rVV10 single point with independent-particle optics (14 atoms, 54 k-points, 195 bands, k·p interpolation between the k-points): 2.1 min on 4 vCPUs (AMD EPYC).", "r²SCAN+rVV10 single point with independent-particle optics (14 atoms, 54 k-points, 1 k-point for the optics, 42 empty bands): 64 s on 4 vCPUs (AMD EPYC).", "Together these used 29 vCPU-minutes."]}}